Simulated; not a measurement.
{"formula": "Y2NiRu", "space_group": "Amm2", "property": "optical response and colour of a metal", "method": {"name": "r²SCAN", "program": "dft", "known_error": "In our tests on 21 metals, its reflectance near 633 nm missed the measured one by 4 percentage points in the median, but by 19 to 28 in copper, TiN and AuAl₂, and in an earlier test by 38 in VN."}, "notes": ["The spectrum is that of independent particles, without local fields or spin–orbit coupling. The free electrons' damping isn't calculated, but taken as 0.1 eV. The transitions between bands are smeared by 0.1 eV, and their lifetimes, which would smooth peaks and dips, are left out.", "A reflectance is a flat surface's at normal incidence, and the colour is that of its mirror reflection in daylight. They and ε are means over polarisations. The film is free-standing and has that mean ε, and the sunlight is AM1.5G. The sphere is far smaller than the wavelength, and a value for a range is a mean over photon energy.", "The lowest plasmon is taken as the first energy at which ε₁ rises through zero with an ε₂ under 2, or under 5 if that zero is sharp. The strongest peak of energy loss can lie far higher. Over 8 eV ε₁ often grazes zero, so the plasmon can be many eV wide, and another zero could have counted. Its energy hasn't been tested against measurement."], "structure": {"cell": {"a": 3.988, "b": 4.042, "c": 10.398}, "sites": [["Y", "2a", 0, 0, 0], ["Y", "2b", 0.5, 0, 0.2881], ["Ni", "2a", 0, 0, 0.7107], ["Ru", "2b", 0.5, 0, 0.5818]], "relaxed_in": "r²SCAN", "starting_structure": "a calculated one from the Alexandria database"}, "values": {"unscreened_plasma_energy_of_free_electrons_eV": 2.38, "least_unscreened_plasma_energy_over_polarisations_eV": 2.17, "polarisation_of_plasmon_and_onset": "along c", "lowest_plasmon_eV": 9.59, "interband_onset_eV": null, "reflectance_percent": {"450 nm": 55, "550 nm": 57, "633 nm": 56, "650 nm": 56}, "permittivity_at_633_nm": {"ε1": 0.81, "ε2": 23}, "interband_ε2": {"0.5 eV": 72, "0.75 eV": 50, "1 eV": 38, "1.25 eV": 33, "1.5 eV": 28, "2 eV": 22, "3 eV": 15, "5 eV": 6.7}, "colour_CIELAB": {"L*": 80, "a*": -1, "b*": 1, "C*": 2}, "sunlight_absorbed_by_an_opaque_piece_percent": 41, "daylight_through_a_10_nm_film_percent": 20, "width_of_hyperbolic_range_eV": 0.0, "absorption_of_a_small_sphere_in_water_um2_per_um3": {"400 to 700 nm": 14, "700 to 1350 nm": 4.4}, "mean_interband_ε2_from_800_to_2500_nm": 43}, "ground_state": {"method": "r²SCAN", "program": "dft", "energy_above_hull_meV_per_atom": 31, "magnetic_order": "none"}, "notes_on_the_results": {"notes": ["The free electrons' plasma energy is 2.38 eV (2.4 along a, 2.2 along b and 2.5 along c). The plasmon is given for light polarised along c, where the crystal conducts best. That polarisation's ε₁ first rises through zero at 0.30 eV, but with an ε₂ of 62 that is too damped to count as a plasmon. The lowest zero that is sharp, or has little loss, is the plasmon at 9.59 eV.", "Up to 8 eV, the mean ε₂ of the transitions between bands has a local peak of 72 at 0.5 eV. For light polarised along c, the ε₂ of the transitions between bands is already over 1 at 0.3 eV, the lowest energy that is looked at, so no onset is given. A clear window, in which it stays under 1 just above the plasmon, is looked for only where the plasmon lies under 5 eV.", "At 633 nm, by axis, ε is −2.8 + 25i along a, −3.4 + 21i along b and 8.6 + 22i along c. Depending on the polarisation, it reflects 60% along a, 58% along b and 51% along c, a contrast of 9 points.", "The absorption of a small sphere of it in water has no strong, clear peak between 0.5 and 5 eV, but rises to 81 μm² per μm³ by 5 eV. The sphere's plasmon needs ε₁ near −3.5 and a small ε₂.", "From 1.15 eV to 2.55 eV, ε₁ is negative for one polarisation and positive for another, and that is the widest of several such stretches. But to count as hyperbolic it has to be larger in size than ε₂ in both, and no such range is 0.05 eV wide. Within that stretch it comes nearest at 2.24 eV, where ε is −3.8 + 22i along a, −4.9 + 19i along b and 6.1 + 24i along c.", "The remaining notes are on the crystal's structure and ground state.", "The crystal lies 31 meV per atom above another structure of this formula, one from OQMD in space group P4/mmm."]}, "run_times": {"this_property": ["r²SCAN single point with independent-particle optics (4 atoms, 864 k-points, 432-point k-mesh for the optics, 74 bands, k·p interpolation between the k-points): 83 s on 4 vCPUs (Intel Xeon)."]}}